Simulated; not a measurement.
{"formula": "HfS2I2", "space_group": "C2/m", "property": "orbital make-up of the electronic states", "method": {"name": "r²SCAN+rVV10, with Löwdin's projections of the states", "program": "our DFT code", "known_error": "In our tests on 61 crystals, our DFT code and VASP agreed within 0.05 eV on a centre and 1 point on a share nine times in ten, but another choice of orbitals often changes a share by 10 to 60% of itself, and typically moves a centre by 0.1 eV, or by 0.3 for an early metal's d and 0.7 for a metal's p."}, "notes": ["Our DFT code projects the states on free atoms' orbitals, made orthogonal by Löwdin's method, and our own script averages over energy, so counts and shares are approximate.", "A shell's centre is the mean energy of the middle 80% of its filled states, over all its element's atoms, and its marks are the means around their 10% and 90% points. Its count includes its share of the bonds, so a formally empty shell has one too.", "Energies are from the valence-band top, and states are counted down to −17 eV. A shell may have gaps between its marks, so its centre is a mean and needn't be a level. Weight in a distant band can pull a mark far out, and the centre too.", "The shares of the highest filled and the lowest empty state are means over any states that are degenerate with them. Those within 0.3 eV can differ, since a flatter band nearby can outweigh that state.", "The rest of the states lies in shells that aren't named, such as most elements' outer s, or in no orbital, as between the atoms. Most metals' empty p shells aren't projected on, so their neighbours' counts and shares take in part of that weight.", "These states are calculated without spin–orbit coupling, which would split Hf 5d and I 5p.", "The remaining notes are on the crystal's structure and ground state.", "The gap in r²SCAN+rVV10 is typically 20 to 30% too narrow, by our tests.", "With spin–orbit coupling a gap in r²SCAN+rVV10 is usually too narrow, so it needn't be nearer the real one than the gap without."], "values": {"filled_shells": {"Hf 5d": {"electrons_per_atom": 2.8, "centre_eV": null, "lower_mark_eV": null, "upper_mark_eV": -0.7}, "S 3p": {"electrons_per_atom": 4.2, "centre_eV": -3.23, "lower_mark_eV": null, "upper_mark_eV": -0.5}, "I 5p": {"electrons_per_atom": 5.2, "centre_eV": -1.87, "lower_mark_eV": -3.6, "upper_mark_eV": -0.5}}, "shares_within_0.3_eV_of_the_valence_band_top_percent": {"I 5p": 45, "S 3p": 44, "Hf 5d": 9, "the rest": 1}, "shares_within_0.3_eV_of_the_conduction_band_bottom_percent": {"Hf 5d": 71, "S 3p": 12, "I 5p": 11, "the rest": 6}, "shares_of_the_highest_filled_state_percent": {"S 3p": 59, "I 5p": 31, "Hf 5d": 9, "the rest": 1}, "shares_of_the_lowest_empty_state_percent": {"Hf 5d": 71, "S 3p": 15, "I 5p": 6, "the rest": 8}}, "structure": {"cell": {"a": 7.249, "b": 12.256, "c": 7.45, "beta": 110.29}, "sites": [["Hf", "4g", 0, 0.1356, 0], ["S", "4i", 0.1194, 0, 0.2854], ["S", "4i", 0.2884, 0, 0.111], ["I", "8j", 0.2598, 0.2996, 0.2438]], "relaxed_in": "r²SCAN+rVV10", "starting_structure": "a calculated one, made by putting other elements into a structure from the Materials Project or the Crystallography Open Database and relaxing it with the learned potential PET-OMat"}, "ground_state": {"method": "r²SCAN+rVV10", "program": "our DFT code", "energy_above_hull_meV_per_atom": 37, "magnetic_order": "none"}, "notes_on_the_results": {"notes": ["Part of Hf 5d lies far down, among the s bands, which pull its lower mark down to −11.0 eV, and can pull its centre too, which comes out at −3.22 eV, so neither is given as a value.", "Part of S 3p lies far down, among the s bands, which pull its lower mark down to −6.3 eV, so that isn't given as a value."]}, "run_times": {"this_property": ["Our DFT code, r²SCAN+rVV10 single point with density of states (10 atoms, 100 k-points, 800-point k-mesh for the density of states): 82 s on 16 vCPUs (Intel Xeon)."]}}